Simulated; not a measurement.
{"property": "capture of carriers at a defect's level", "host": "α-quartz SiO₂", "formula": "SiO2", "space_group": "P3_221", "defect": "B on a site of Si next to C on a site of O", "symbol": "B_Si–C_O", "level": "(-1/-2)", "method": "Every value is calculated by DFT, and not measured, in our plane-wave PAW DFT code. Each is under its method's name: the screened hybrid HSE06; DD-r²SCAN, which is r²SCAN with a share of 1/ε∞ = 0.417 of unscreened exact exchange; the middle-range hybrid HISS; or plain r²SCAN, whose gap is too narrow. The cell has 144 sites, on r²SCAN's lattice, with one mean-value k-point and smooth cutoffs centred on 510 eV (HSE06 and HISS) and 540 eV (DD-r²SCAN and r²SCAN). Each charge's start came from a search of many sites, shapes and spins in r²SCAN and HSE06, on an earlier build. HSE06 relaxed those starts. To find two states that a downhill path joins, one charge's structure is then given the other charge and relaxed. Each method relaxed both states at those spins, and followed each along the line through the minima, with closed shells kept unpolarised. Lower electronic states were searched for at both minima's structures, and not at the other points. The points take a looser SCF tolerance than the default, which moved a test's energy by under 0.2 meV. Where the carrier leaves its orbital on the defect, the difference of the two curves is extended as a straight line. Levels have Kumagai and Oba's correction (Phys. Rev. B 89, 195205), and count from that method's own band edges. The ions beyond the cell are added, as a second vibration that a point charge displaces, to the relaxation energies, Huang–Rhys factors, light, barriers and cross-sections. Cross-sections follow Alkauskas, Yan and Van de Walle (Phys. Rev. B 90, 075202), on each method's anharmonic curves. All take HSE06's electron–phonon coupling with the bands within 26 meV of the edge, uncorrected for the cell's charge, and a point charge's Sommerfeld factor at HSE06's harmonic mean mass. That analysis is by our own code. There is no spin–orbit coupling, dispersion term, vibrational entropy or narrowing of the gap by vibrations.", "lab_check": {"result": "This kind missed most of the marks that were set before it was compared with measurements. Only its levels passed. The figures are HSE06's, mostly for Si, Ge and GaN, and no gate oxide or silicon nitride was checked.", "levels": "Passed in HSE06 and DD-r²SCAN, and missed in the other two. 55 of 57 were found, and missed by 0.13 eV on average (10% of the gap), and by up to 0.67. DD-r²SCAN's missed by 0.13, HISS's by 0.18 and r²SCAN's by 0.28. Differences within a host missed by 0.14 eV, which is 90% of their mean size, though those over 0.2 eV had the right sign in 93% of pairs. The only three in oxides (Ga₂O₃ and ZnO) were all about 0.4 eV too shallow (34 to 71% of their depth). HSE06's gaps of GaN and AlN are 8% too narrow, and the other hybrids' 5 to 16% too wide. Oxides' gaps may be further off.", "relaxation_energies": "Missed. 20 were too large by 0.17 eV on average (53% of the measured mean), as an offset and not a factor, and the other hybrids' were larger still. In GaN about 0.07 eV of that comes from how the measured ones are defined. Changes within a host were good to 28%, and those over 0.1 eV had the right sign in 96% of pairs. Ten phonon energies were 37% too low, largely as they leave out the ions beyond the cell.", "light": "Missed. All 16 energies were too low, by 0.45 eV on average (17%; DD-r²SCAN's missed by 12% and HISS's by 11%) and by up to 1.3 in ZnO, though changes over 0.2 eV within a host all had the right sign. Ten widths in GaN were within 11% on average, but their order was unreliable.", "cross_sections": "Missed badly. 30 of 44 got a value. The 16 that release under three times their relaxation energy were off by a median factor of 10, and by up to 10⁵. The other 14 were off by a median factor of about 6,000, and by up to 10¹⁰ or more, nearly all too low, as were all 7 at attractive centres.", "barriers": "Missed. The cross-sections' own had a value for only 11, which missed by 0.02 eV on average, or as much as their size. Of the 16 classical barriers on the curves, 8 were under 0.1 eV, and the rest were 0.12 to 2.3 eV. So a high barrier or a small cross-section here doesn't show that the real capture is slow."}, "known_error": "A random sample, of 69 levels of 25 defects, was repeated in HSE06 in a cell about twice as large, at one k-point. In gaps over 2 eV the levels moved by 0.3% of the gap on average, the relaxation energies by 1.5% of their mean and the barriers by 5% of theirs. In narrower gaps those were 1.3%, 7% and 27%, the last mostly in a few cases. Cross-sections typically moved under twofold, but at worst by over 10⁵ (in Ge). By the later, fuller set of those repeats, about one in nine distances between the minima, and one in seven Huang–Rhys factors, moved by 10% or more. Searching 26 crossings in all coordinates changed their barriers by about 20% of their mean, and lowered 5 by over 0.1 eV. In a small cell, VASP's HSE06 repeated 172 sums of the two relaxation energies to 0.3% of their mean in the wider gaps, and to 0.5% in the narrower. In one more it ended in another electronic state, and was 55% higher. A barrier that rests on an extended curve is rough. Searching 61 defects again, with three times the random moves, found a lower state at 7 of their 183 stable charges (4%).", "definitions": "Q is the mass-weighted distance along the straight line from the higher charge's minimum (x = 0) to the lower's (x = 1). A charge's relaxation energy is its energy at the other's structure above its own minimum. Its phonon energy is from the cell's curvature along Q about that minimum, and its Huang–Rhys factor counts the phonons in its relaxation. A barrier on the curves is the least classical energy at which the two states meet, with the carrier at its band's edge. Tunnelling or a crossing off the line can make a real activation energy far lower, and a repulsive centre's field adds to it. Marcus's is (released − λ)²/4λ, for the mean relaxation energy λ, where the two are within twofold. A capture is inverted if it releases more than the final charge's relaxation energy. Light's energies are vertical ones, between the level and that band's edge. They're given where they lie in the gap and both charges keep the carrier on the defect, and don't show that it glows. A width is at half height, for a Gaussian. It takes one vibration along the line for all those in the cell, and so is narrower than they would give wherever soft and stiff ones both take part. A cross-section is for direct capture by many phonons alone, into one final structure, and is the coefficient over √(3kT/m), with the density-of-states mass. It leaves out capture through excited or hydrogen-like states, other vibrations, Auger capture and light, so a real one can be far larger. The carrier is taken to be in its band, though many oxides trap holes by themselves. A host's atom between the sites, with an empty site beside it, has sometimes just swung aside by about 1 Å, with its bonds whole. A small v is a vacancy.", "notes_with_values_in_HSE06_unless_they_name_another_method": ["Some of these results are doubtful; see the notes after them."], "band_gap_eV": {"HSE06": 7.82, "DD-r²SCAN": 10.58, "HISS": 8.97, "r²SCAN": 6.61}, "level_above_valence_band_eV": {"HSE06": 4.03, "DD-r²SCAN": 6.01, "HISS": 4.81, "r²SCAN": 3.11}, "distance_between_the_minima_u½Å": {"HSE06": 2.17, "DD-r²SCAN": 2.2, "HISS": 2.23, "r²SCAN": 2.14}, "longest_move_of_an_atom_Å": {"HSE06": 0.23, "DD-r²SCAN": 0.22, "HISS": 0.23, "r²SCAN": 0.22}, "part_of_each_relaxation_energy_from_ions_beyond_the_cell_eV": 0.33, "states": [{"charge": -1, "net_spin_μB": 2, "structure_in_HSE06": "One B lies on a 4-fold site of Si, with 3 O at 1.47 to 1.48 Å and 1 C at 1.65 Å. A 4-fold site of Si is empty, 1.37 Å from the Si, 4.28 Å from the B and 3.21 Å from the C.", "relaxation_energy_eV": {"HSE06": 1.29, "DD-r²SCAN": 1.41, "HISS": 1.4, "r²SCAN": 0.94}, "phonon_energy_meV": {"HSE06": 40, "DD-r²SCAN": 41, "HISS": 41, "r²SCAN": 39}, "Huang_Rhys_factor": {"HSE06": 26.0, "DD-r²SCAN": 29.0, "HISS": 29.0, "r²SCAN": 18.0}}, {"charge": -2, "net_spin_μB": 1, "structure_in_HSE06": "One Si lies between the sites, with 3 O at 1.62 Å and 1 C at 1.86 Å. One B lies on a 4-fold site of Si, with 3 O at 1.47 to 1.48 Å and 1 C at 1.65 Å. One C lies 0.42 Å from a 2-fold site of O, with 1 B at 1.65 Å and 2 Si at 1.81 to 1.86 Å.", "relaxation_energy_eV": {"HSE06": 1.38, "DD-r²SCAN": 1.44, "HISS": 1.44, "r²SCAN": 1.31}, "phonon_energy_meV": {"HSE06": 45, "DD-r²SCAN": 46, "HISS": 45, "r²SCAN": 44}, "Huang_Rhys_factor": {"HSE06": 26.0, "DD-r²SCAN": 27.0, "HISS": 27.0, "r²SCAN": 25.0}}], "electron_capture": {"reaction": "B_Si–C_O(-1) + e⁻ → B_Si–C_O(-2)", "centre": "repulsive", "energy_released_eV": {"HSE06": 3.79, "DD-r²SCAN": 4.57, "HISS": 4.16, "r²SCAN": 3.49}, "barrier_rests_on_an_extended_curve_in": "HSE06, HISS and r²SCAN", "Marcus's_barrier_eV": {"HSE06": 1.13, "DD-r²SCAN": 1.74, "HISS": 1.32, "r²SCAN": 1.24}, "emitted_light_eV": {"HSE06": 2.41, "DD-r²SCAN": 3.13, "HISS": 2.72, "r²SCAN": 2.18}, "its_width_at_0_K_eV": {"HSE06": 0.68, "DD-r²SCAN": 0.7, "HISS": 0.69, "r²SCAN": 0.67}, "absorbed_light_that_frees_the_carrier_eV": {"HSE06": 5.08, "DD-r²SCAN": 5.98, "HISS": 5.56, "r²SCAN": 4.44}, "doubts_on_the_cross_section": "A point charge overstates the repulsion of so heavy or weakly screened a carrier.", "direct_multiphonon_cross_section_at_300_K_cm²": {"HSE06": "under 1e-24", "DD-r²SCAN": "under 1e-24", "HISS": "under 1e-24", "r²SCAN": "under 1e-24"}, "in_HSE06": {"coupling_eV_per_u½Å": 0.018, "coupling_taken_at": "B_Si–C_O(-2)", "Sommerfeld_factor_at_300_K": 3.5e-05}}, "hole_capture": {"reaction": "B_Si–C_O(-2) + h⁺ → B_Si–C_O(-1)", "centre": "attractive", "energy_released_eV": {"HSE06": 4.03, "DD-r²SCAN": 6.01, "HISS": 4.81, "r²SCAN": 3.11}, "barrier_rests_on_an_extended_curve_in": "HSE06, DD-r²SCAN and HISS", "barrier_on_the_curves_eV": {"DD-r²SCAN": "over 2.5", "r²SCAN": "not found, as the level stops moving"}, "Marcus's_barrier_eV": {"HSE06": 1.36, "DD-r²SCAN": "over 2.5", "HISS": 2.03, "r²SCAN": 0.88}, "emitted_light_eV": {"HSE06": 2.74, "DD-r²SCAN": 4.6, "HISS": 3.41, "r²SCAN": 2.17}, "its_width_at_0_K_eV": {"HSE06": 0.62, "DD-r²SCAN": 0.7, "HISS": 0.7, "r²SCAN": 0.55}, "absorbed_light_that_frees_the_carrier_eV": {"HSE06": 5.41, "DD-r²SCAN": 7.45, "HISS": 6.25, "r²SCAN": 4.42}, "doubts_on_the_cross_section": "In HSE06 the capture releases over three times its relaxation energy, where one vibration gives far too little, and other routes usually take over. An attractive centre often captures much faster through its hydrogen-like states.", "direct_multiphonon_cross_section_at_300_K_cm²": {"HSE06": 3.3e-24, "DD-r²SCAN": "under 1e-24", "HISS": "under 1e-24"}, "in_HSE06": {"coupling_eV_per_u½Å": 0.017, "coupling_taken_at": "B_Si–C_O(-1)", "Sommerfeld_factor_at_300_K": 130.0, "coefficient_at_300_K_cm³_per_s": 1.9e-17, "cross_section_cm²": {"150 K": 1.6e-24, "450 K": 1.7e-23}, "its_activation_energy_near_300_K_eV": 0.07}}, "agreement_between_methods": {"the_level_lies": {"in the gap's upper half": "HSE06, DD-r²SCAN and HISS", "in the gap's lower half": "r²SCAN"}, "the_lower_barrier_on_the_curves_is": {"the electron's": "HSE06, DD-r²SCAN and HISS"}, "the_electron's_capture_is": {"inverted": "HSE06, DD-r²SCAN, HISS and r²SCAN"}, "the_hole's_capture_is": {"inverted": "HSE06, DD-r²SCAN, HISS and r²SCAN"}, "range_of_λ_among_the_hybrids_as_percent_of_its_mean": 6}, "atoms_in_HSE06": {"orbital_that_takes_the_carrier": "By Löwdin's projections at x = 0.5 and one k-point, which can make like atoms differ, it has 85% on O7 (mostly p) and 5% on O9 (mostly p), and 0% on the half of the atoms that is furthest from the defect.", "bonds_and_near_distances_that_change_most_Å_from_-1_to_-2": ["O7–Si3 1.648 → 1.532", "Si3–O9 1.603 → 1.666", "O8–Si3 1.607 → 1.668", "Si3–O10 1.598 → 1.653", "O10–Si5 1.610 → 1.581", "O8–Si4 1.613 → 1.585"], "columns": "atom | place at x = 0, in Å from the defect's middle | move to x = 1, in Å | moments at x = 0 and 1, in μB | Bader charges likewise", "nearest_atoms": ["B1 | -0.06 1.09 -1.87 | 0.01 0.00 -0.01 | 0.04 0.04 | 2.35 2.35", "C1 | -0.84 0.48 -0.55 | 0.01 -0.01 -0.01 | 0.64 0.64 | -2.13 -2.13", "Si1 | 0.06 -0.47 0.74 | 0.02 -0.01 0.00 | 0.08 0.08 | 3.23 3.23", "O1 | -0.72 2.32 -2.34 | 0.00 -0.01 -0.02 | 0.01 0.01 | -1.65 -1.65", "O2 | 1.33 1.43 -1.53 | 0.01 0.01 -0.02 | 0.02 0.02 | -1.65 -1.65", "O3 | -0.10 0.10 -2.97 | 0.01 -0.01 -0.01 | 0.03 0.03 | -1.65 -1.65", "O5 | -0.29 0.07 2.23 | -0.04 0.04 -0.04 | 0.01 0.01 | -1.68 -1.68", "O6 | 1.66 -0.31 0.45 | 0.01 0.01 -0.03 | 0.01 0.01 | -1.67 -1.67", "Si2 | -2.56 0.88 -0.11 | 0.01 -0.01 0.00 | 0.08 0.09 | 3.23 3.23", "O7 | 1.94 -1.67 3.06 | -0.05 0.13 0.10 | 0.87 0.00 | -0.86 -1.61", "Si3 | 2.37 -3.18 3.56 | -0.07 0.21 -0.03 | 0.05 0.00 | 3.33 3.30", "O8 | 2.40 -4.18 2.30 | -0.03 0.08 0.00 | 0.01 0.00 | -1.67 -1.68", "O9 | 1.25 -3.59 4.63 | 0.04 -0.13 0.00 | 0.04 0.00 | -1.66 -1.68", "O10 | 3.81 -3.18 4.25 | -0.02 0.03 -0.03 | 0.00 0.00 | -1.68 -1.69", "Si4 | 3.33 -5.34 1.67 | -0.05 0.08 0.04 | 0.00 0.00 | 3.35 3.34", "Si5 | 4.84 -3.55 5.42 | -0.06 0.01 -0.04 | 0.00 0.00 | 3.35 3.35"]}, "curves_in_HSE06": {"columns": "x | Q in u½Å | the cell's energy in eV above its own minimum, of B_Si–C_O(-1) | of B_Si–C_O(-2). Brackets mark a point that the curve leaves out, as one charge's electrons are changing their state there or before it, and a dash one that wasn't obtained.", "points": ["-1.75 | -3.81 | 2.596 | –", "-1.27 | -2.77 | 1.395 | –", "-0.82 | -1.79 | 0.591 | (3.071)", "-0.38 | -0.84 | 0.133 | 1.923", "0.00 | 0.00 | 0.000 | 1.047", "0.25 | 0.54 | 0.059 | 0.605", "0.50 | 1.09 | 0.239 | 0.276", "0.75 | 1.63 | 0.547 | 0.071", "1.00 | 2.17 | 0.959 | 0.000", "1.35 | 2.94 | (1.568) | 0.149", "1.71 | 3.71 | (2.228) | 0.608", "2.07 | 4.49 | – | 1.404", "2.44 | 5.31 | – | 2.600"]}, "host_crystal": {"primitive_cell_Å": ["4.9192 0.0000 0.0000", "-2.4596 4.2602 0.0000", "0.0000 0.0000 5.4160"], "supercell_matrix": [[-2, 1, 0], [-2, -3, 0], [2, 1, 2]], "nearest_image_Å": 13, "means_over_directions_in_r²SCAN": {"optical_permittivity": 2.4, "static_permittivity": 4.5, "mean_longitudinal_optical_phonon_meV": 124}, "masses_of_one_band_and_valley_in_HSE06": {"electron": {"density_of_states": 0.49, "harmonic_mean": 0.49}, "hole": {"density_of_states": 4.2, "harmonic_mean": 3.0}}}, "notes_on_the_results": {"notes_with_values_in_HSE06_unless_they_name_another_method": ["This B_Si–C_O(-1) lies 2.32 eV above the lowest that was found at that charge, and so is metastable. The level between the two charges' lowest states is at 6.35 eV from the valence band's edge.", "At the other charge's structure B_Si–C_O(-1) has a lower electronic state than the one whose values are given: by 0.21 eV in HSE06 (net spin 1 μB) and 0.23 eV in r²SCAN (net spin 1 μB).", "In the search for starts this pair at -2 lay above its separated parts at every Fermi level, so there it isn't bound, and would last only while they can't move.", "In r²SCAN the level stops moving along the line before it reaches the valence band. An excited state, which an extended curve may follow, or other motions could still take it there, so this doesn't show that holes are captured slowly.", "A level that involves a strongly relaxed state can depend on the cell. "]}, "run_times": ["HSE06 relaxation and search for lower electronic states in our DFT code, 4 runs (144 atoms): 21 to 64 s each on one H100.", "HSE06 in our DFT code: both charges' relaxations, the points of both curves, and the searches for lower electronic states (144 atoms): 241 s on one H100.", "HSE06 relaxation of the perfect supercell, and band edges in the primitive cell, in our DFT code (144 atoms): 15 s on one H200.", "HSE06 electron–phonon couplings with the band edges in our DFT code (144 atoms): 151 s on one H100.", "DD-r²SCAN in our DFT code: both charges' relaxations, the points of both curves, and the searches for lower electronic states (144 atoms): 348 s on one H100.", "DD-r²SCAN relaxation of the perfect supercell, and band edges in the primitive cell, in our DFT code (144 atoms): 14 s on one H200.", "HISS in our DFT code: both charges' relaxations, the points of both curves, and the searches for lower electronic states (144 atoms): 365 s on one H100.", "HISS relaxation of the perfect supercell, and band edges in the primitive cell, in our DFT code (144 atoms): 24 s on one H200.", "r²SCAN in our DFT code: both charges' relaxations, the points of both curves, and the searches for lower electronic states (144 atoms): 1,067 s on 32 vCPUs (AMD EPYC 9755).", "r²SCAN relaxation of the perfect supercell, and band edges in the primitive cell, in our DFT code (144 atoms): 10 s on 32 vCPUs (AMD EPYC)."]}